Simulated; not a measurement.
{"formula": "CrNiRuAl", "space_group": "F-43m", "property": "relaxed structure and formation energy", "method": {"name": "r²SCAN", "program": "dft", "known_error": "On magnetic metals in our tests, it missed measured formation enthalpies by 0.08 eV per atom and volumes by 2% on average. Its competing phases and elements may have used any of our builds. Put on one zero, their energies agreed within 0.13 meV per atom in nine of ten, but about one magnetic run in fifty ended in another state."}, "notes": ["A learned potential took the relaxation's first steps, and DFT finished it. No distortion of lower symmetry was looked for, except any that an order of spins or orbitals brings, so the crystal may be unstable against one.", "The hull is built from a list of measured and predicted phases of these elements, in the same method. Most of those were relaxed by a learned potential and then loosely by DFT, which in a few left the potential's cell as it was.", "In our tests the cohesive energies of 22 transition metals missed by 0.4 eV per atom on average, and a compound carries its elements' errors in proportion.", "The states at the Fermi level are averaged over about 0.1 eV.", "Our list of phases has no other structure of this formula, so none was compared.", "r²SCAN puts the magnetic metals Cr, Fe and Co too low in energy beside many of their compounds, so one that has been made can seem unstable, most of all where that element is among its competing phases. In our tests, the formation energies of CoSb, Co₂P, Zr₂Co, HfCo₂, FeGe, FeSi and Cr₃Si lay about 0.1 to 0.2 eV per atom above measured ones, but those of Pt's alloys with Cr or Fe (CrPt₃, FePt, FePt₃ and Fe₃Pt) lay about as far below.", "r²SCAN can give a metal moments that are too large, or that the real one lacks, and can choose the wrong order."], "values": {"formation_energy_eV_per_atom": -0.348, "energy_above_hull_meV_per_atom": 51, "cohesive_energy_eV_per_atom": 4.85, "band_gap_eV": 0.0, "states_at_fermi_level_per_eV_per_atom": 0.46, "unenhanced_sommerfeld_coefficient_mJ_per_K2_per_mol_of_atoms": 1.07, "density_g_per_cm3": 7.87, "volume_Å3_per_atom": 12.6, "magnetic_order": "ferromagnetic", "kind_of_order_is_decided_in_this_method": true, "net_moment_μB_per_formula_unit": 3.0, "dimensions_of_bonding": 3, "is_polar": false, "nearest_neighbours_Å": {"Cr–Ni": 2.54, "Cr–Ru": 2.54, "Ni–Al": 2.54}, "neighbours": {"Cr": "4 Ni at 2.54 Å, 4 Ru at 2.54 Å and 6 Al at 2.93 Å", "Ni": "4 Al at 2.54 Å, 4 Cr at 2.54 Å and 6 Ru at 2.93 Å", "Ru": "4 Cr at 2.54 Å, 4 Al at 2.54 Å and 6 Ni at 2.93 Å", "Al": "4 Ni at 2.54 Å, 4 Ru at 2.54 Å and 6 Cr at 2.93 Å"}, "lowest_mixture_of_other_formulas": [{"formula": "NiRu2Al3", "space_group": "Cmmm", "share_of_atoms": 0.375, "formation_energy_eV_per_atom": -0.782, "structure_is_from": "Alexandria"}, {"formula": "Ni3Al", "space_group": "Pm-3m", "share_of_atoms": 0.25, "formation_energy_eV_per_atom": -0.424, "structure_is_from": "the Materials Project"}, {"formula": "Cr", "share_of_atoms": 0.25}, {"formula": "Ru", "share_of_atoms": 0.125}], "energy_above_that_mixture_meV_per_atom": 51}, "structure": {"cell": {"a": 5.863}, "sites": [["Cr", "4a", 0, 0, 0], ["Ni", "4c", 0.25, 0.25, 0.25], ["Ru", "4d", 0.75, 0.75, 0.75], ["Al", "4b", 0.5, 0.5, 0.5]], "relaxed_in": "r²SCAN", "before_relaxation": {"source": "a calculated one from the Open Quantum Materials Database", "space_group": "F-43m", "cell": {"a": 5.884}, "sites": [["Cr", "4a", 0, 0, 0], ["Ni", "4c", 0.25, 0.25, 0.25], ["Ru", "4d", 0.75, 0.75, 0.75], ["Al", "4b", 0.5, 0.5, 0.5]]}}, "notes_on_the_results": {"notes": ["The formation energy is relative to antiferromagnetic bcc Cr, ferromagnetic fcc Ni, hcp Ru and fcc Al."]}, "run_times": {"relaxation_and_ground_state": ["The learned potential PET-OMat, first guess at the structure, which DFT may not use (4 atoms): 7 s on 4 vCPUs (AMD EPYC).", "r²SCAN single point, 10 runs: from 7 s (4 atoms, 1,024 k-points, spin-polarised, light settings) to 1.7 min (8 atoms, 864 k-points, spin-polarised) on 4 vCPUs (Intel Xeon), summing to 5.1 min.", "r²SCAN single point, 2 runs (16 atoms, spin-polarised): 8 s (256 k-points, light settings) and 26 s (432 k-points) on 16 vCPUs.", "r²SCAN relaxation (4 atoms, 9×9×9 k-mesh, spin-polarised, 4 steps): 24 s on 4 vCPUs (Intel Xeon).", "r²SCAN relaxation, 3 runs (spin-polarised): from 7 s (8 atoms, 392 k-points, 6 steps) to 35 s (16 atoms, 196 k-points, 5 steps) on 16 vCPUs, summing to 56 s.", "r²SCAN single point with band energies, 3 runs (4 atoms, 16×16×16 k-mesh, spin-polarised): from 20 s (bands at 2 k-points) to 30 s (bands at 145 k-points) on 4 vCPUs (Intel Xeon), summing to 72 s.", "Together these used 51 vCPU-minutes."]}}